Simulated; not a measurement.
{"film": "amorphous La₂O₃", "guest": "Co", "method": "Plane-wave PAW DFT in our DFT code, at Γ, in fixed periodic cells with one added atom of the guest. Many starts were proposed by a learned potential, and r²SCAN found every structure here, with a cutoff of 330 eV, coarse grids and a held total spin. Energies are single points at those structures, with a free spin and the program's search for lower electronic states, in r²SCAN, r²SCAN+rVV10 and PBEsol at 570 eV, and in HSE06 and DD-PBE0 at 510 eV. (The cutoffs are smooth, and the program's warnings quote their upper ends, 10% higher.) Another method may prefer another site, spin or path than r²SCAN's. DD-PBE0 is PBE0 with 1/ε∞ of exact exchange, here 0.24. A full shell with a wide gap was tested for a magnetic state only in r²SCAN. There is no spin–orbit coupling, and no thermal or zero-point term. A cell's highest filled and lowest empty Kohn–Sham levels are given where they lie at the guest, shifted for its images, which can put them outside the gap.", "cells": "The film is modelled by 6 periodic cells, with no surface, which were chosen from 9 for a low energy and a wide gap. First the learned potential PET-MAD-S 1.6 quenched them from the melt at a median rate of about 400 K/ps, with springs to keep hot anions from pairing. r²SCAN, in an earlier build of our DFT code, then aged each by keeping whichever of over 100 local disturbances lowered it, and r²SCAN+rVV10 relaxed it to zero stress. This record uses 2 of them. Cell 2 is left out, as its film partly crystallised during the searches.", "check_against_measurements": "We found no measured energy of solution or charge level to check these against. Ten ions' bonds in silica, two silicate glasses and As₂Se₃ were a mean of 3.7% from those in X-ray absorption, and mostly too long, which missed our mark of 3%. The measured ions have compensating charges nearby, which these lack, and six are in a glass of another composition.", "known_errors": "Cells scatter by a median 0.14 eV, and in 10 trials another seed's first search moved the stablest energy by a mean of 0.15 eV (each about 6% of a typical one), and at worst by 0.65 eV. In cells four times as large, 9 energies at charge +1 moved by a mean of 0.02 eV (about 1%), 16 at +2 by 0.10 eV (2%), and 10 at higher charges by 0.25 eV (5%), and at worst by 0.53 eV. About a tenth of charged sites have a potential that is centred away from the guest, and can be further off. VASP's r²SCAN, at the same structures, differed from 21 energies of solution by a mean of 0.04 eV (1.5%). A search twice as hard found a site over 0.1 eV lower for 16 of 81 charges, and ended that much higher for 3. Real films have rarer and deeper sites, and other defects, than a few small cells do, and their density may differ.", "film_alone": {"atoms_in_a_cell": {"La": 42, "O": 63}, "density_g_per_cm3": 6.2, "r²SCAN_permittivity_at_Γ_as_a_median_of_three_cells": {"static": 26.45, "optical": 4.24}, "gap_at_Γ_eV": {"r²SCAN": 3.77, "r²SCAN+rVV10": 3.68, "PBEsol": 3.3, "HSE06": 4.79, "DD-PBE0": 5.44}}, "definitions": "An energy of solution is that of moving one atom from its own crystal (ferromagnetic hcp Co, relaxed in each semilocal method on a dense mesh), or from the vacuum, to the lowest site found in a cell. Any electrons go to or from the middle of that method's gap. A real contact sets another Fermi level, and each eV higher adds the charge × 1 eV, so a negative energy needn't mean that the metal dissolves. A charge is the whole cell's, and needn't be the guest's oxidation state. Its images are corrected by Kumagai and Oba's scheme. Charges from −1 to +3 were tried. A learned potential relaxed over 100 starts in a cell, in its voids and its bonds, and at each charge r²SCAN relaxed the lowest few and some others. In cell 2 r²SCAN also started from low sites found there for Ir, Mg and Pt. In cell 3 r²SCAN also started from low sites found there for Mo, Pt and Ni. The guest replaces no atom, so a slow reaction with the film could end lower. A charge has values only if r²SCAN leaves no loose electron, hole or spin in the film in at least half of the cells, though the film's own bonds may take up or give a pair of electrons. A level under 0 or over the gap lies in a band. Two of the film's atoms count as bonded up to 0.33 Å over their covalent radii's sum, unless both are Si, Ge, B or P and they share two or more N, O or C neighbours. A bond is listed as broken or made only if their distance also changes by over 0.5 Å, and a metal's contacts with metals, Si or Ge aren't listed.", "stablest_charge_at_mid-gap": {"r²SCAN": "+1", "r²SCAN+rVV10": "+1", "PBEsol": "+1", "HSE06": "+2", "DD-PBE0": "+2"}, "its_mean_energy_of_solution_eV": {"from_its_crystal": {"r²SCAN": 0.36, "r²SCAN+rVV10": 0.22, "PBEsol": 0.99}, "from_the_free_atom": {"r²SCAN": -4.27, "r²SCAN+rVV10": -4.67, "PBEsol": -4.83, "HSE06": -4.09, "DD-PBE0": -4.12}}, "references'_moments_μB": {"the_free_atom": 3.0, "an_atom_of_its_crystal": {"r²SCAN": 1.8, "r²SCAN+rVV10": 1.7, "PBEsol": 1.6}}, "mean_charge_levels_over_the_valence_edge_eV": {"r²SCAN": {"+3/+2": 1.08, "+2/+1": 1.84, "+1/0": 3.13, "0/−1": 3.38}, "r²SCAN+rVV10": {"+3/+2": 1.08, "+2/+1": 1.8, "+1/0": 3.12, "0/−1": 3.37}, "PBEsol": {"+3/+2": 1.03, "+2/+1": 1.46, "+1/0": 2.4, "0/−1": 2.72}, "HSE06": {"+3/+2": 1.46, "+2/+1": 2.9, "+1/0": 4.13, "0/−1": 4.26}, "DD-PBE0": {"+3/+2": 1.79, "+2/+1": 3.19, "+1/0": 4.45, "0/−1": 4.59}}, "methods_agree_on": {"the_stablest_charge": false, "the_sign_from_its_crystal": true, "the_sign_from_the_free_atom": true}, "by_charge": {"−1": {"mean_from_its_crystal_eV": {"r²SCAN": 3.1, "r²SCAN+rVV10": 3.03, "PBEsol": 2.82}, "mean_from_the_free_atom_eV": {"r²SCAN": -1.53, "r²SCAN+rVV10": -1.86, "PBEsol": -3.0, "HSE06": 0.01, "DD-PBE0": -0.06}, "r²SCAN_lowest_sites": {"cell 1": {"from_its_crystal_eV": 2.8, "charge_correction_in_that_eV": 0.01, "film's_bonds_changed": {"broken": {"La–O": 6}, "made": {"La–O": 5}}, "neighbours_Å": "O 1.85, O 1.86, La 2.69, La 2.70", "guest's_Bader_charge_e": -0.12, "cell's_moment_μB": 0, "highest_filled_level": {"over_the_film's_valence_edge_eV": 2.63, "share_on_the_guest": 0.79}, "atoms_within_3.6_Å_of_the_guest_xyz": "O -1.40 1.21 0.07; O 1.81 -0.44 -0.08; La 0.30 -1.75 -2.03; La -1.64 -1.92 0.96; La -1.72 1.63 2.32; La -2.90 0.48 -1.67; O 0.49 1.03 3.18; O -1.22 -0.26 -3.15; La 2.58 1.16 1.89; La 2.21 -2.47 1.06"}, "cell 3": {"from_its_crystal_eV": 3.4, "charge_correction_in_that_eV": 0.03, "film's_bonds_changed": {"broken": {"La–O": 1}, "made": {"La–O": 1}}, "neighbours_Å": "O 1.79, O 1.88, La 3.78", "guest's_Bader_charge_e": 0.14, "cell's_moment_μB": 2.0, "guest's_Hirshfeld_moment_μB": 1.11, "atoms_within_3.6_Å_of_the_guest_xyz": "O 1.04 -0.08 1.46; O -1.24 -0.40 -1.36; La -2.62 -1.00 0.61; La 0.63 -1.58 -2.43; La 0.74 -2.53 1.80; O 1.01 -2.99 -0.50; La -1.80 1.92 -1.97; O -2.38 0.57 2.39; La -0.25 0.63 3.46; O 2.24 0.19 -2.75"}}}, "0": {"mean_from_its_crystal_eV": {"r²SCAN": 1.61, "r²SCAN+rVV10": 1.5, "PBEsol": 1.74}, "mean_from_the_free_atom_eV": {"r²SCAN": -3.02, "r²SCAN+rVV10": -3.39, "PBEsol": -4.08, "HSE06": -1.85, "DD-PBE0": -1.93}, "r²SCAN_lowest_sites": {"cell 1": {"from_its_crystal_eV": 1.31, "film's_bonds_changed": "none", "neighbours_Å": "O 1.77, O 1.82, La 3.14, La 3.70", "guest's_Bader_charge_e": 0.13, "cell's_moment_μB": 1.0, "guest's_Hirshfeld_moment_μB": 1.29, "highest_filled_level": {"over_the_film's_valence_edge_eV": 2.66, "share_on_the_guest": 0.65}, "atoms_within_3.6_Å_of_the_guest_xyz": "O 1.58 -0.80 0.15; O -1.76 0.45 0.01; La -1.88 -2.42 0.68; La 2.33 0.67 2.04; La -1.92 1.12 2.25; La -1.12 2.95 -0.86; O 0.22 0.48 3.37; La 3.17 -0.39 -1.63"}, "cell 3": {"from_its_crystal_eV": 1.9, "film's_bonds_changed": {"broken": {"La–O": 1}, "made": {"La–O": 1}}, "neighbours_Å": "O 1.83, O 1.86, La 2.79", "guest's_Bader_charge_e": 0.21, "cell's_moment_μB": 1.0, "guest's_Hirshfeld_moment_μB": 1.17, "highest_filled_level": {"over_the_film's_valence_edge_eV": 2.66, "share_on_the_guest": 0.79}, "atoms_within_3.6_Å_of_the_guest_xyz": "O -0.34 -1.65 0.72; O 0.74 1.68 -0.29; La 1.72 0.43 -2.15; La 2.15 -1.64 0.85; O 1.51 0.11 2.52; La -1.68 -0.88 2.61; La -1.05 3.04 0.46; O -2.02 1.56 2.04; O 3.45 0.12 -0.39; O -2.72 1.93 -0.98; La 2.78 1.88 1.16"}}}, "+1": {"mean_from_its_crystal_eV": {"r²SCAN": 0.36, "r²SCAN+rVV10": 0.22, "PBEsol": 0.99}, "mean_from_the_free_atom_eV": {"r²SCAN": -4.27, "r²SCAN+rVV10": -4.67, "PBEsol": -4.83, "HSE06": -3.59, "DD-PBE0": -3.65}, "r²SCAN_lowest_sites": {"cell 1": {"from_its_crystal_eV": 0.18, "charge_correction_in_that_eV": 0.09, "film's_bonds_changed": "none", "neighbours_Å": "O 1.75, O 1.77, La 3.19, La 3.69", "guest's_Bader_charge_e": 0.53, "cell's_moment_μB": 2.0, "guest's_Hirshfeld_moment_μB": 1.82, "highest_filled_level": {"over_the_film's_valence_edge_eV": 0.84, "share_on_the_guest": 0.88}, "lowest_empty_level": {"over_the_film's_valence_edge_eV": 3.29, "share_on_the_guest": 0.76}, "atoms_within_3.6_Å_of_the_guest_xyz": "O 1.57 -0.74 0.22; O -1.59 0.77 0.06; La -1.89 -2.45 0.76; La 2.39 0.74 2.12; La -2.00 1.20 2.36; O 0.21 0.56 3.36; La -1.18 3.14 -0.85; O -1.49 -1.16 -2.97; La 3.19 -0.32 -1.59"}, "cell 3": {"from_its_crystal_eV": 0.54, "charge_correction_in_that_eV": 0.04, "film's_bonds_changed": {"broken": {"La–O": 3}, "made": {"La–O": 4}}, "neighbours_Å": "O 1.79, O 1.80, La 3.48", "guest's_Bader_charge_e": 0.57, "cell's_moment_μB": 2.0, "guest's_Hirshfeld_moment_μB": 1.87, "highest_filled_level": {"over_the_film's_valence_edge_eV": 1.3, "share_on_the_guest": 0.86}, "atoms_within_3.6_Å_of_the_guest_xyz": "O -0.99 -1.43 0.40; O 0.92 1.53 -0.23; La 2.09 0.66 -2.17; O 1.85 0.23 2.49; La -1.55 -0.67 2.68; O -1.75 1.76 2.05; La -0.78 3.24 0.47; O -2.43 2.16 -0.97; La 3.03 -1.40 0.98"}}}, "+2": {"mean_from_its_crystal_eV": {"r²SCAN": 0.41, "r²SCAN+rVV10": 0.26, "PBEsol": 1.19}, "mean_from_the_free_atom_eV": {"r²SCAN": -4.22, "r²SCAN+rVV10": -4.64, "PBEsol": -4.63, "HSE06": -4.09, "DD-PBE0": -4.12}, "r²SCAN_lowest_sites": {"cell 1": {"from_its_crystal_eV": 0.52, "charge_correction_in_that_eV": 0.28, "film's_bonds_changed": {"broken": {"La–O": 3}, "made": {"La–O": 1}}, "neighbours_Å": "O 1.87, O 1.94, O 1.98, O 2.08, La 3.00", "guest's_Bader_charge_e": 1.18, "cell's_moment_μB": 3.0, "guest's_Hirshfeld_moment_μB": 2.49, "highest_filled_level": {"over_the_film's_valence_edge_eV": 1.0, "share_on_the_guest": 0.75}, "lowest_empty_level": {"over_the_film's_valence_edge_eV": 2.72, "share_on_the_guest": 0.63}, "atoms_within_3.6_Å_of_the_guest_xyz": "O 1.00 -1.46 0.60; O -1.90 -0.25 0.30; O 0.88 0.73 -1.61; O 0.32 1.86 0.87; La -1.68 2.40 -0.63; La 1.89 -0.01 2.48; La 2.69 -1.21 -1.29; La -0.49 -0.16 -3.32; La 2.35 2.36 -0.68; O 3.45 0.44 0.24; La -2.37 0.44 2.52"}, "cell 3": {"from_its_crystal_eV": 0.29, "charge_correction_in_that_eV": 0.22, "film's_bonds_changed": {"broken": {"La–O": 1}, "made": {"La–O": 1}}, "neighbours_Å": "O 1.94, O 1.96, O 2.02, O 2.04, La 2.98", "guest's_Bader_charge_e": 1.18, "cell's_moment_μB": 3.0, "guest's_Hirshfeld_moment_μB": 2.52, "highest_filled_level": {"over_the_film's_valence_edge_eV": 1.1, "share_on_the_guest": 0.76}, "lowest_empty_level": {"over_the_film's_valence_edge_eV": 2.73, "share_on_the_guest": 0.72}, "atoms_within_3.6_Å_of_the_guest_xyz": "O 0.09 -0.37 1.90; O -1.87 -0.46 -0.37; O 0.20 1.78 -0.94; O 0.49 -1.01 -1.70; La -1.93 2.19 0.60; La 1.83 -2.63 -0.78; La -1.71 -0.33 -2.83; La -1.71 -2.87 0.54; La 1.76 0.55 -2.96; O 0.47 -3.35 1.03"}}}, "+3": {"mean_from_its_crystal_eV": {"r²SCAN": 1.21, "r²SCAN+rVV10": 1.02, "PBEsol": 1.81}, "mean_from_the_free_atom_eV": {"r²SCAN": -3.42, "r²SCAN+rVV10": -3.87, "PBEsol": -4.01, "HSE06": -3.15, "DD-PBE0": -3.19}, "r²SCAN_lowest_sites": {"cell 1": {"from_its_crystal_eV": 1.5, "charge_correction_in_that_eV": 0.62, "film's_bonds_changed": {"broken": {"La–O": 3}, "made": {"La–O": 1}}, "neighbours_Å": "O 1.79, O 1.83, O 1.90, O 1.95", "guest's_Bader_charge_e": 1.47, "cell's_moment_μB": 4.0, "guest's_Hirshfeld_moment_μB": 2.86, "highest_filled_level": {"over_the_film's_valence_edge_eV": -0.17, "share_on_the_guest": 0.53}, "lowest_empty_level": {"over_the_film's_valence_edge_eV": 1.05, "share_on_the_guest": 0.72}, "atoms_within_3.6_Å_of_the_guest_xyz": "O 0.99 -1.41 0.49; O -1.80 -0.23 0.21; O 0.86 0.67 -1.56; O 0.29 1.74 0.85; La -1.66 2.46 -0.73; La 1.95 0.00 2.47; La 2.76 -1.23 -1.38; La -0.46 -0.15 -3.39; La 2.40 2.36 -0.72; La -2.33 0.46 2.49; O 3.46 0.41 0.19"}, "cell 3": {"from_its_crystal_eV": 0.92, "charge_correction_in_that_eV": 0.5, "film's_bonds_changed": {"broken": {"La–O": 1}, "made": {"La–O": 1}}, "neighbours_Å": "O 1.81, O 1.86, O 1.92, O 1.94, La 3.01", "guest's_Bader_charge_e": 1.46, "cell's_moment_μB": 4.0, "guest's_Hirshfeld_moment_μB": 2.86, "highest_filled_level": {"over_the_film's_valence_edge_eV": -0.03, "share_on_the_guest": 0.56}, "lowest_empty_level": {"over_the_film's_valence_edge_eV": 1.41, "share_on_the_guest": 0.72}, "atoms_within_3.6_Å_of_the_guest_xyz": "O 0.11 -0.36 1.77; O 0.24 1.67 -0.80; O 0.44 -1.03 -1.56; O -1.87 -0.40 -0.33; La -1.99 2.15 0.73; La -1.75 -0.37 -2.81; La 1.83 -2.71 -0.72; La -1.73 -2.90 0.60; La 1.80 0.45 -2.96; O 0.45 -3.36 1.10"}}}}, "doubts": ["Some of these results are doubtful; see the notes after them."], "notes_on_the_results": {"doubts": ["At charge −1 in cell 1, the state in HSE06 and DD-PBE0 has opposite spins on different atoms, but the structure was found without spin.", "At charge −1 in cell 3, in r²SCAN, r²SCAN+rVV10, PBEsol, HSE06 and DD-PBE0, an electron lies in the film, away from the guest.", "At charge 0 in cell 1, the program questions the state or energy in PBEsol (changed_orbitals)."]}, "run_times": ["the guest's starting places, by geometry alone, 2 runs: 8 s each on 4 vCPUs (AMD EPYC).", "relaxations with a learned potential, and not DFT, 20 runs (106 atoms): 3 to 21 s each on one shared H100.", "relaxations at each charge, in r²SCAN at the searches' cutoff, in our DFT code, 2 runs (106 atoms): 15,181 to 15,890 s each on 16 vCPUs (Intel Xeon).", "single points in r²SCAN, then r²SCAN+rVV10, then PBEsol, with the search for lower states, in our DFT code, 12 runs (105 to 106 atoms): 85 to 1,932 s each on 8 vCPUs (AMD EPYC, AMD EPYC 9755, Intel Xeon).", "single points in HSE06, then DD-PBE0, with the search for lower states, in our DFT code, 2 runs (105 atoms): 14 to 15 s each on one H200.", "relaxations of the film with the guest taken out, in r²SCAN at the searches' cutoff, in our DFT code, 2 runs (105 atoms): 968 to 3,739 s each on 4 vCPUs (AMD EPYC 9755, Intel Xeon).", "single points in r²SCAN, with the search for lower states, in our DFT code, 2 runs (105 atoms): 210 to 218 s each on 8 vCPUs (Intel Xeon).", "single points in HSE06, then DD-PBE0, with the search for lower states, in our DFT code, 10 runs (106 atoms): 46 to 69 s each on one H100.", "relaxations at each charge, in r²SCAN at the searches' cutoff, in our DFT code, 5 runs (106 atoms): 2,229 to 3,497 s each on 4 vCPUs (AMD EPYC).", "the free atom in r²SCAN, in our DFT code (1 atoms): 367 s on 8 vCPUs (AMD EPYC).", "the free atom in r²SCAN+rVV10, in our DFT code (1 atoms): 169 s on 8 vCPUs (AMD EPYC).", "the free atom in PBEsol, in our DFT code (1 atoms): 37 s on 8 vCPUs (AMD EPYC).", "the free atom in HSE06, in our DFT code (1 atoms): 197 s on 8 vCPUs (AMD EPYC).", "the free atom in DD-PBE0, in our DFT code (1 atoms): 195 s on 8 vCPUs (AMD EPYC).", "the guest's own crystal, relaxed in r²SCAN, in our DFT code (2 atoms): 24 s on 8 vCPUs (AMD EPYC).", "the guest's own crystal, relaxed in r²SCAN+rVV10, in our DFT code (2 atoms): 17 s on 8 vCPUs (AMD EPYC).", "the guest's own crystal, relaxed in PBEsol, in our DFT code (2 atoms): 10 s on 8 vCPUs (AMD EPYC)."]}